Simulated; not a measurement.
{"formula": "YPt5Si2", "space_group": "Immm", "property": "Bader charges", "method": {"name": "r²SCAN, with Bader's analysis of the density", "program": "our DFT code", "known_error": "In our tests on over 100 crystals, our DFT code's and VASP's mean charges of an element differed by 0.01 e in the median, and by about 0.3 e at most, in perchlorates, where our DFT code's match a calculation with all the electrons."}, "notes": ["Sites are numbered by element in the order of the structure's list, and are given only where an element's atoms differ by 0.05 e or more.", "A Bader charge is not an oxidation state: in a salt it's usually smaller, and in an alloy it also counts how the atoms share the space.", "Our own script averages the atoms' charges, and gives any maximum of the density on a bond between two like atoms of a non-metal or metalloid to those atoms.", "Electrons between the atoms, as in an electride, count as an atom's unless the density has a maximum there.", "The values leave out spin–orbit coupling."], "values": {"mean_charges_e": {"Y": 1.89, "Pt": -0.95, "Si": 1.43}, "charges_of_unlike_sites_e": {"Pt1": -0.74, "Pt2": -1.0}, "mean_basin_volumes_Å3": {"Y": 14.8, "Pt": 19.8, "Si": 8.9}}, "structure": {"cell": {"a": 3.885, "b": 6.987, "c": 9.704}, "sites": [["Y", "2a", 0, 0, 0], ["Pt", "2d", 0.5, 0, 0.5], ["Pt", "8l", 0, 0.2025, 0.3526], ["Si", "4j", 0.5, 0, 0.2534]], "relaxed_in": "r²SCAN", "starting_structure": "a calculated one from the Alexandria database"}, "ground_state": {"method": "r²SCAN", "program": "our DFT code", "energy_above_hull_meV_per_atom": 53, "magnetic_order": "none"}, "run_times": {"this_property": ["Our DFT code, r²SCAN single point with Bader charges (8 atoms, 675 k-points): 46 s on 4 vCPUs (AMD EPYC)."]}}